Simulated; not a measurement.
{"formula": "Sr6Nb2O11", "space_group": "P1", "property": "spontaneous polarisation and its reversal", "method": {"name": "r²SCAN, by the Berry phase along a path from a relaxed non-polar structure, at 0 K", "program": "The DFT code, with our own scripts for that structure, the path, the branch and the barrier", "known_error": "In our tests on 22 ferroelectric phases, the polarisation at 0 K was typically 28% from the one measured at finite temperature and usually too high, by half or more in all five with barriers under 5 meV per atom. At worst it was 6.6 times the measured one in SrBi₂Ta₂O₉ and 3.5 times in Sn₂P₂S₆, or 1.9 and 2.3 times other published values, which we took up only after seeing those misses. No measurement tests the barrier or the field."}, "notes": ["The polarisation is the change from the reference, a non-polar structure halfway to the reversed crystal, on the one branch that the Berry phase follows over 7 points of a path from there to the crystal, which are interpolated and not relaxed. It is the charge that this route carries, and one that moves other atoms, or turns whole molecules, can give another size or the opposite sign.", "The components add as vectors along the cell's oblique axes, and so aren't projections.", "The reference was relaxed with its symmetry held, and is given with its own axes, origin and order of sites.", "The ideal field comes from the path's steepest slope of the energy against the polarisation, with the whole crystal turning over at once. Real crystals switch at far lower fields, by moving the walls between domains, if they don't break down first.", "Of five far references that were found, DFT was given only the one that a learned potential, PET-OMat, chose after relaxing each itself. No value here is the potential's.", "The remaining notes are on the crystal's structure and ground state.", "In a wide-gap oxide of Ti, V, Nb, Ta, Mo or W, the gap in r²SCAN is typically 0 to 15% below the measured edge of absorption, by our tests."], "caution": "Some of these results are doubtful; see the notes after them.", "values": {"spontaneous_polarisation_μC_per_cm2": 9.4, "switching_barrier_upper_bound_meV_per_atom": 35.9, "polar_well_depth_upper_bound_meV_per_atom": -2.3, "ideal_switching_field_upper_bound_MV_per_cm": 153, "its_components_along_the_axes_μC_per_cm2": {"a": 0.7, "b": -9.8}, "quanta_between_branches_μC_per_cm2": {"a": 16.3, "b": 16.3}, "shifts_along_the_polarisation_Å": {"Sr1": 0.18, "Sr2": 0.34, "Sr3": -0.03, "Sr4": 0.05, "Sr5": 0.16, "Sr6": 0.64, "Sr7": -0.36, "Sr8": 0.01, "Sr9": 0.25, "Sr10": 0.42, "Sr11": -0.31, "Sr12": 0.06, "Nb1": -0.3, "Nb2": 0.3, "Nb3": 0.11, "Nb4": -0.05, "O1": 0.11, "O2": 0.34, "O3": -0.01, "O4": 0.22, "O5": -0.05, "O6": -1.12, "O7": -1.07, "O8": -0.29, "O9": 0.25, "O10": 0.38, "O11": 0.17, "O12": 0.08, "O13": 0.04, "O14": 0.0, "O15": 0.41, "O16": -0.12, "O17": 0.21, "O18": 0.19, "O19": -0.14, "O20": 0.28, "O21": 0.13, "O22": -0.01}, "reference_band_gap_eV": 4.08, "reference_energy_above_the_crystal_meV_per_atom": -2.3, "reference_structure": {"space_group": "C2/c", "cell": {"a": 10.365, "b": 5.937, "c": 19.254, "beta": 98.63}, "sites": [["Sr", "8f", 0.0735, 0.2469, 0.4569], ["Sr", "8f", 0.1106, 0.2325, 0.6401], ["Sr", "8f", 0.2175, 0.2535, 0.8291], ["Nb", "4c", 0.25, 0.25, 0], ["Nb", "4e", 0, 0.3265, 0.25], ["O", "4e", 0, 0.6589, 0.25], ["O", "8f", 0.0274, 0.1658, 0.1697], ["O", "8f", 0.0877, 0.3357, 0.9351], ["O", "8f", 0.1491, 0.0427, 0.0523], ["O", "8f", 0.1917, 0.3609, 0.2786], ["O", "8f", 0.2207, 0.4927, 0.5653]]}}, "structure": {"cell": {"a": 5.952, "b": 5.962, "c": 19.284, "alpha": 81.7, "beta": 82.42, "gamma": 60.09}, "sites": [["Sr", "1a", 0, 0, 0], ["Sr", "1a", 0.0257, 0.081, 0.8166], ["Sr", "1a", 0.177, 0.2625, 0.402], ["Sr", "1a", 0.2273, 0.3586, 0.2186], ["Sr", "1a", 0.3091, 0.3161, 0.0301], ["Sr", "1a", 0.3882, 0.4441, 0.689], ["Sr", "1a", 0.4734, 0.5877, 0.5004], ["Sr", "1a", 0.5252, 0.6342, 0.3178], ["Sr", "1a", 0.6641, 0.7178, 0.9011], ["Sr", "1a", 0.6924, 0.7954, 0.7183], ["Sr", "1a", 0.8271, 0.8905, 0.5292], ["Sr", "1a", 0.8774, 0.0428, 0.1888], ["Nb", "1a", 0.0281, 0.2454, 0.6093], ["Nb", "1a", 0.342, 0.3997, 0.8596], ["Nb", "1a", 0.6742, 0.6796, 0.1093], ["Nb", "1a", 0.8483, 0.9568, 0.359], ["O", "1a", 0.0065, 0.6797, 0.1093], ["O", "1a", 0.0528, 0.5182, 0.7954], ["O", "1a", 0.0836, 0.0691, 0.2964], ["O", "1a", 0.0968, 0.6719, 0.9236], ["O", "1a", 0.1479, 0.7031, 0.4167], ["O", "1a", 0.1601, 0.0632, 0.529], ["O", "1a", 0.1831, 0.4761, 0.5817], ["O", "1a", 0.2153, 0.1081, 0.6901], ["O", "1a", 0.2337, 0.1548, 0.9126], ["O", "1a", 0.4443, 0.6453, 0.802], ["O", "1a", 0.4863, 0.8041, 0.0288], ["O", "1a", 0.5194, 0.0392, 0.1369], ["O", "1a", 0.5411, 0.5553, 0.1898], ["O", "1a", 0.5443, 0.2005, 0.3047], ["O", "1a", 0.5903, 0.1199, 0.7984], ["O", "1a", 0.6244, 0.8425, 0.422], ["O", "1a", 0.6283, 0.2911, 0.9244], ["O", "1a", 0.6967, 0.5777, 0.6097], ["O", "1a", 0.7522, 0.2404, 0.4214], ["O", "1a", 0.7976, 0.0904, 0.6361], ["O", "1a", 0.9023, 0.32, 0.0817], ["O", "1a", 0.9294, 0.6883, 0.2941]], "relaxed_in": "r²SCAN", "starting_structure": "a calculated one from the Alexandria database"}, "ground_state": {"method": "r²SCAN", "program": "dft", "energy_above_hull_meV_per_atom": 0, "magnetic_order": "none"}, "notes_on_the_results": {"notes": ["The shifts of the crystal's sites run from the reference to the crystal, and are measured from the mean of the O atoms. The largest shift in any direction is 1.50 Å, of O.", "Barrier to reversal: at most 35.9 meV per atom, which is the rise out of the reference, since that lies lower. The crystal needs only 33.5 meV per atom, or less, to fall into it, over a hump at 40% of the way. The points between the two are interpolated and not relaxed, and another route could be easier.", "The path has a gap at every point that was calculated.", "Another reference, in space group P-1, lies 140 meV per atom above the crystal. Its unrelaxed path's barrier is 140 meV per atom. By that route the polarisation would be 6.9 μC/cm² along [0.11 1 0], since other atoms end in other places, and so more or less charge is carried across the crystal.", "The search went on to far references, which take a large shear, or a shift of over 1.2 Å for some atom or 0.56 Å as a root mean square. Their paths' values are printed only for comparison, since a real crystal may well not switch by so long a route.", "A far one, in space group P-1, lies 44.7 meV per atom above the crystal. Its unrelaxed path's barrier is 142 meV per atom, and it carries 28.5 μC/cm².", "The reference lies below the crystal, so the crystal is at best metastable."]}, "run_times": {"this_property": ["r²SCAN relaxation, 9 runs (38 atoms): from 20 s (16 k-points, 5 steps) to 67 s (16 k-points, 15 steps) on 16 vCPUs (AMD EPYC), summing to 5.6 min.", "r²SCAN single point, 3 runs (38 atoms): from 18 s (72 k-points) to 30 s (84 k-points) on 16 vCPUs (AMD EPYC), summing to 73 s.", "r²SCAN single point with band energies, 7 runs (38 atoms, 16 k-points): from 14 s (bands at 14 k-points) to 39 s (bands at 74 k-points) on 16 vCPUs (AMD EPYC), summing to 3.0 min.", "r²SCAN single point with Berry-phase polarisation, 24 runs (38 atoms, 50 k-points): 2.1 to 3.8 min each on 16 vCPUs (AMD EPYC), summing to 72 min.", "The learned potential PET-OMat, screening of polarisation-switching paths (38 atoms, 5 paths): 77 s on 4 vCPUs (AMD EPYC).", "Together these used 22 vCPU-hours."]}}